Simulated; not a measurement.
{"formula": "Y3Rh7P2", "space_group": "Cmmm", "property": "optical response and colour of a metal", "method": {"name": "r²SCAN", "program": "dft", "known_error": "In our tests on 21 metals, its reflectance near 633 nm missed the measured one by 4 percentage points in the median, but by 19 to 28 in copper, TiN and AuAl₂, and in an earlier test by 38 in VN."}, "notes": ["The spectrum is that of independent particles, without local fields or spin–orbit coupling. The free electrons' damping isn't calculated, but taken as 0.1 eV. The transitions between bands are smeared by 0.1 eV, and their lifetimes, which would smooth peaks and dips, are left out.", "A reflectance is a flat surface's at normal incidence, and the colour is that of its mirror reflection in daylight. They and ε are means over polarisations. The film is free-standing and has that mean ε, and the sunlight is AM1.5G. The sphere is far smaller than the wavelength, and a value for a range is a mean over photon energy.", "The lowest plasmon is taken as the first energy at which ε₁ rises through zero with an ε₂ under 2, or under 5 if that zero is sharp. The strongest peak of energy loss can lie far higher. Over 8 eV ε₁ often grazes zero, so the plasmon can be many eV wide, and another zero could have counted. Its energy hasn't been tested against measurement."], "values": {"unscreened_plasma_energy_of_free_electrons_eV": 3.31, "least_unscreened_plasma_energy_over_polarisations_eV": 2.81, "polarisation_of_plasmon_and_onset": "along a", "lowest_plasmon_eV": 13.14, "interband_onset_eV": null, "reflectance_percent": {"450 nm": 55, "550 nm": 58, "633 nm": 59, "650 nm": 59}, "permittivity_at_633_nm": {"ε1": -1.3, "ε2": 27}, "interband_ε2": {"0.5 eV": 50, "0.75 eV": 43, "1 eV": 37, "1.25 eV": 37, "1.5 eV": 30, "2 eV": 26, "3 eV": 13, "5 eV": 7.4}, "plasmonic_quality_−ε1/ε2_at_633_nm": 0.05, "colour_CIELAB": {"L*": 81, "a*": 0, "b*": 3, "C*": 3}, "sunlight_absorbed_by_an_opaque_piece_percent": 40, "daylight_through_a_10_nm_film_percent": 19, "width_of_hyperbolic_range_eV": 0.0, "absorption_of_a_small_sphere_in_water_um2_per_um3": {"400 to 700 nm": 15, "700 to 1350 nm": 4.1}, "mean_interband_ε2_from_800_to_2500_nm": 39}, "structure": {"cell": {"a": 4.036, "b": 24.931, "c": 4.009}, "sites": [["Y", "2a", 0, 0, 0], ["Y", "4i", 0, 0.1791, 0], ["Rh", "2c", 0.5, 0, 0.5], ["Rh", "4i", 0, 0.4149, 0], ["Rh", "4j", 0, 0.085, 0.5], ["Rh", "4j", 0, 0.2801, 0.5], ["P", "4j", 0, 0.3704, 0.5]], "relaxed_in": "r²SCAN", "starting_structure": "a guess, made by putting other elements into another crystal's structure, and relaxing or resizing it with learned potentials"}, "ground_state": {"method": "r²SCAN", "program": "dft", "energy_above_hull_meV_per_atom": 0, "magnetic_order": "none"}, "notes_on_the_results": {"notes": ["The free electrons' plasma energy is 3.31 eV (4.0 along a, 2.8 along b and 3.0 along c). The plasmon is given for light polarised along a, where the crystal conducts best. That polarisation's ε₁ first rises through zero at 0.86 eV, but with an ε₂ of 43 that is too damped to count as a plasmon. The lowest zero that is sharp, or has little loss, is the plasmon at 13.14 eV.", "For light polarised along a, the ε₂ of the transitions between bands is already over 1 at 0.3 eV, the lowest energy that is looked at, so no onset is given. A clear window, in which it stays under 1 just above the plasmon, is looked for only where the plasmon lies under 5 eV.", "At 633 nm, by axis, ε is −3.2 + 20i along a, −3.9 + 32i along b and 3.3 + 27i along c. Depending on the polarisation, it reflects 57% along a, 63% along b and 57% along c, a contrast of 6 points.", "The absorption of a small sphere of it in water has no strong, clear peak between 0.5 and 5 eV, but rises to 62 μm² per μm³ by 5 eV. The sphere's plasmon needs ε₁ near −3.5 and a small ε₂.", "From 4.92 eV to 6.54 eV, ε₁ is negative for one polarisation and positive for another, and that is the widest of several such stretches. But to count as hyperbolic it has to be larger in size than ε₂ in both, and no such range is 0.05 eV wide. Within that stretch it comes nearest at 5.40 eV, where ε is −0.74 + 6.2i along a, 1.1 + 6.0i along b and −1.3 + 7.8i along c."]}, "run_times": {"this_property": ["r²SCAN single point with independent-particle optics (12 atoms, 288 k-points, 72-point k-mesh for the optics, 193 bands, k·p interpolation between the k-points): 2.4 min on 4 vCPUs (AMD EPYC)."]}}